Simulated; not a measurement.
{"formula": "Sr2Cu3Ga5", "space_group": "Ibam", "property": "optical response and colour of a metal", "method": {"name": "r²SCAN", "program": "dft", "known_error": "In our tests on 21 metals, its reflectance near 633 nm missed the measured one by 4 percentage points in the median, but by 19 to 28 in copper, TiN and AuAl₂, and in an earlier test by 38 in VN."}, "notes": ["The spectrum is that of independent particles, without local fields or spin–orbit coupling. The free electrons' damping isn't calculated, but taken as 0.1 eV. The transitions between bands are smeared by 0.1 eV, and their lifetimes, which would smooth peaks and dips, are left out.", "A reflectance is a flat surface's at normal incidence, and the colour is that of its mirror reflection in daylight. They and ε are means over polarisations. The film is free-standing and has that mean ε, and the sunlight is AM1.5G. The sphere is far smaller than the wavelength, and a value for a range is a mean over photon energy.", "r²SCAN puts the filled d bands of Cu too high, so any transitions from them begin too low, in a true metal by some tenths of an eV.", "The lowest plasmon is taken as the first energy at which ε₁ rises through zero with an ε₂ under 2, or under 5 if that zero is sharp. The strongest peak of energy loss can lie far higher. Over 8 eV ε₁ often grazes zero, so the plasmon can be many eV wide, and another zero could have counted. Its energy hasn't been tested against measurement."], "structure": {"cell": {"a": 10.485, "b": 12.061, "c": 6.042}, "sites": [["Sr", "8j", 0.2491, 0.3721, 0], ["Cu", "4a", 0, 0, 0.25], ["Cu", "8j", 0.1256, 0.624, 0], ["Ga", "4b", 0.5, 0, 0.25], ["Ga", "8g", 0, 0.2512, 0.25], ["Ga", "8j", 0.134, 0.1171, 0]], "relaxed_in": "r²SCAN", "starting_structure": "a calculated one from the Alexandria database"}, "values": {"unscreened_plasma_energy_of_free_electrons_eV": 4.63, "least_unscreened_plasma_energy_over_polarisations_eV": 4.29, "polarisation_of_plasmon_and_onset": "along c", "lowest_plasmon_eV": 12.77, "interband_onset_eV": null, "reflectance_percent": {"450 nm": 53, "550 nm": 68, "633 nm": 69, "650 nm": 69}, "permittivity_at_633_nm": {"ε1": -13, "ε2": 17}, "interband_ε2": {"0.5 eV": 84, "0.75 eV": 34, "1 eV": 32, "1.25 eV": 26, "1.5 eV": 22, "2 eV": 16, "3 eV": 6.5, "5 eV": 5.9}, "plasmonic_quality_−ε1/ε2_at_633_nm": 0.77, "colour_CIELAB": {"L*": 86, "a*": -4, "b*": 12, "C*": 12}, "sunlight_absorbed_by_an_opaque_piece_percent": 31, "daylight_through_a_10_nm_film_percent": 30, "width_of_hyperbolic_range_eV": 0.0, "absorption_of_a_small_sphere_in_water_um2_per_um3": {"400 to 700 nm": 25, "700 to 1350 nm": 4.6}, "mean_interband_ε2_from_800_to_2500_nm": 34}, "ground_state": {"method": "r²SCAN", "program": "dft", "energy_above_hull_meV_per_atom": 37, "magnetic_order": "none"}, "notes_on_the_results": {"notes": ["The free electrons' plasma energy is 4.63 eV (4.3 along a, 4.7 along b and 4.9 along c). The plasmon is given for light polarised along c, where the crystal conducts best. With the transitions between bands, the lowest plasmon lies at 12.77 eV, where that polarisation's ε₁ rises through zero and ε₂, with the free electrons' part, is 0.47.", "Up to 8 eV, the mean ε₂ of the transitions between bands has a local peak of 9.9 at 3.7 eV. For light polarised along c, the ε₂ of the transitions between bands is already over 1 at 0.3 eV, the lowest energy that is looked at, so no onset is given. A clear window, in which it stays under 1 just above the plasmon, is looked for only where the plasmon lies under 5 eV.", "At 633 nm, depending on the polarisation, it reflects 68% along a, 70% along b and 69% along c, a contrast of 3 points by the unrounded values.", "The absorption of a small sphere of it in water has no strong, clear peak between 0.5 and 5 eV, but rises to 93 μm² per μm³ by 5 eV. The sphere's plasmon needs ε₁ near −3.5 and a small ε₂.", "From 2.85 eV to 4.07 eV, ε₁ is negative for one polarisation and positive for another. But to count as hyperbolic it has to be larger in size than ε₂ in both, and no such range is 0.05 eV wide. Within that stretch it comes nearest at 3.24 eV, where ε is 2.8 + 7.4i along a, −2.0 + 7.2i along b and −2.8 + 7.3i along c."]}, "run_times": {"this_property": ["r²SCAN single point with independent-particle optics (20 atoms, 192 k-points, 96-point k-mesh for the optics, 277 bands, k·p interpolation between the k-points): 5.3 min on 4 vCPUs (Intel Xeon 6975P-C)."]}}